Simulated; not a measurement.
{"formula": "Ba2InGaSe5", "space_group": "Cmc2_1", "property": "relaxed structure and formation energy", "method": {"name": "r²SCAN+rVV10", "program": "dft"}, "notes": ["A learned potential took the relaxation's first steps, and DFT finished it. No distortion of lower symmetry was looked for, except any that an order of spins or orbitals brings, so the crystal may be unstable against one.", "The hull is built from a list of measured and predicted phases of these elements, in the same method. Most of those were relaxed by a learned potential and then loosely by DFT, which in a few left the potential's cell as it was.", "A label such as Ba1 counts that element's sites, in the structure's order.", "The formation energy is relative to bcc Ba, fcc In, α-Ga and trigonal Se.", "Our list of phases has no other structure of this formula, so none was compared.", "The gap in r²SCAN+rVV10 is typically 20 to 30% too narrow, by our tests."], "structure": {"cell": {"a": 4.103, "b": 19.415, "c": 12.878}, "sites": [["Ba", "4a", 0, 0.1162, 0], ["Ba", "4a", 0, 0.1232, 0.3791], ["In", "4a", 0, 0.2212, 0.6605], ["Ga", "4a", 0, 0.4377, 0.2424], ["Se", "4a", 0, 0.0463, 0.6372], ["Se", "4a", 0, 0.286, 0.0206], ["Se", "4a", 0, 0.3163, 0.3013], ["Se", "4a", 0, 0.3539, 0.6884], ["Se", "4a", 0, 0.4965, 0.4033]], "relaxed_in": "r²SCAN+rVV10", "before_relaxation": {"source": "a calculated one from the Alexandria database", "space_group": "Cmc2_1", "cell": {"a": 4.141, "b": 20.13, "c": 12.96}, "sites": [["Ba", "4a", 0, 0.1163, 0], ["Ba", "4a", 0, 0.1188, 0.3823], ["In", "4a", 0, 0.2236, 0.6585], ["Ga", "4a", 0, 0.438, 0.2365], ["Se", "4a", 0, 0.0417, 0.6318], ["Se", "4a", 0, 0.2837, 0.0159], ["Se", "4a", 0, 0.3198, 0.2954], ["Se", "4a", 0, 0.3524, 0.6903], ["Se", "4a", 0, 0.494, 0.4008]]}}, "values": {"formation_energy_eV_per_atom": -1.495, "energy_above_hull_meV_per_atom": 30, "cohesive_energy_eV_per_atom": 4.12, "band_gap_eV": 1.45, "gap_is_direct": false, "least_direct_gap_eV": 1.5, "density_g_per_cm3": 5.53, "volume_Å3_per_atom": 28.5, "magnetic_order": "none", "dimensions_of_bonding": 3, "is_polar": true, "nearest_neighbours_Å": {"Ga–Se": 2.37, "In–Se": 2.6, "Ba–Se": 3.22}, "neighbours": {"Ba1 and Ba2": "8 Se at 3.22 to 3.88 Å [more Se from 4.53 Å]", "In": "6 Se (5 at 2.60 to 2.83 and 1 at 3.41 Å) [InSe₅ square pyramid]", "Ga": "4 Se (1 at 2.37 and 3 at 2.48 Å) [GaSe₄ tetrahedron, angles 101 to 115°]", "Se1": "2 Ga at 2.48 Å (112° apart), 1 In at 3.41 Å and 2 Ba at 3.62 and 3.64 Å", "Se2": "2 In at 2.73 Å (97° apart) and 3 Ba (2 at 3.26 and 1 at 3.31 Å)", "Se3": "1 Ga at 2.48 Å, 2 In at 2.83 Å and 3 Ba (2 at 3.53 and 1 at 3.88 Å)", "Se4": "1 In at 2.60 Å and 4 Ba at 3.23 Å", "Se5": "1 Ga at 2.37 Å and 4 Ba (2 at 3.22 and 2 at 3.25 Å)"}, "shortest_distances_of_other_pairs_Å": {"In–Ga": 3.85}, "lowest_mixture_of_other_formulas": [{"formula": "Ba2Ga2Se5", "space_group": "Pbca", "share_of_atoms": 0.5, "formation_energy_eV_per_atom": -1.531, "structure_is_by_analogy": true}, {"formula": "Ba2In2Se5", "space_group": "Pbca", "share_of_atoms": 0.5, "formation_energy_eV_per_atom": -1.519, "structure_is_from": "the Materials Project"}], "energy_above_that_mixture_meV_per_atom": 30}, "notes_on_the_results": {"notes": ["Through its 8 Se, Ba1 shares faces with 3 Ba, edges with 3 Ba, 3 In and 2 Ga, and corners with 4 Ba, 3 In and 2 Ga. Through its 8 Se, Ba2 shares faces with 3 Ba and 1 In, edges with 3 Ba and 2 In, and corners with 4 Ba, 2 In and 5 Ga. Through its 6 Se, In shares a face with 1 Ba, edges with 5 Ba, 2 In and 2 Ga, and corners with 5 Ba. Through its 4 Se, Ga shares edges with 2 Ba and 2 In, and corners with 7 Ba and 2 Ga (Ga–Se–Ga 112°).", "No moments survive from a start with parallel spins.", "The band gap is indirect, from Γ to the zone-boundary point k = (0, 1, 0). The least direct gap lies at Γ. Here k is in the reciprocal axes of the conventional cell."], "on_the_method": {"known_error": "On compounds with a large volume per atom in our tests, it missed measured formation enthalpies by 0.06 eV per atom and volumes by 1.7% on average. Its competing phases and elements may have used any of our builds. Put on one zero, their energies agreed within 0.13 meV per atom in nine of ten, but about one magnetic run in fifty ended in another state."}}, "run_times": {"relaxation_and_ground_state": ["The learned potential PET-MAD, first guess at the structure, which DFT may not use (18 atoms): 14 s on 4 vCPUs (AMD EPYC).", "r²SCAN+rVV10 single point (18 atoms, 20 k-points, spin-polarised): 37 s on 4 vCPUs (AMD EPYC).", "r²SCAN+rVV10 single point (18 atoms, 80 k-points): 20 s on 16 vCPUs (AMD EPYC).", "r²SCAN+rVV10 relaxation (18 atoms, 20 k-points, 7 steps): 26 s on 16 vCPUs (AMD EPYC).", "r²SCAN+rVV10 single point with band energies (18 atoms, 20 k-points, bands at 48 k-points): 39 s on 16 vCPUs (Intel Xeon).", "r²SCAN+rVV10 single point with band energies (18 atoms, 20 k-points, bands at 8 k-points): 29 s on 4 vCPUs (AMD EPYC).", "Together these used 28 vCPU-minutes."]}}